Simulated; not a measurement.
{"formula": "C4H20B20Te4", "space_group": "P-1", "property": "electric field gradients and quadrupole couplings", "method": {"name": "r²SCAN+rVV10", "program": "dft", "known_error": "In our tests on 74 crystals, 83 quadrupole couplings of various elements lay typically 10% from the measured ones, and within 25% four times in five, though small ones can be far off."}, "notes": ["The gradients are for atoms at rest. Vzz is the tensor's principal value of largest size. A coupling is the size of eQVzz/h, for the isotope's tabulated quadrupole moment Q (Stone, IAEA, INDC(NDS)-0833, 2021). A site's number counts its element's sites in the structure's order.", "Spin–orbit coupling is left out, which can move the gradients at and beside Te. In our tests it moved some heavy elements' by next to nothing, and Bi's in Bi₂Se₃ by over half.", "Our tests had no ²H. Where water or a CH₃, NH₃ or NH₄ group turns, a measured coupling is an average, and can be far smaller.", "The remaining notes are on the crystal's structure and ground state.", "In a crystal of molecules, the gap in r²SCAN+rVV10 was typically 35 to 45% narrower than by G₀W₀ in our tests."], "structure": {"cell": {"a": 6.688, "b": 8.497, "c": 9.729, "alpha": 83.2, "beta": 79.59, "gamma": 82.36}, "sites": [["C", "2i", 0.1629, 0.3986, 0.2529], ["C", "2i", 0.2619, 0.2738, 0.3782], ["H", "2i", 0.0477, 0.991, 0.7702], ["H", "2i", 0.1011, 0.6369, 0.8852], ["H", "2i", 0.1199, 0.7165, 0.5764], ["H", "2i", 0.1877, 0.0026, 0.4769], ["H", "2i", 0.2328, 0.1234, 0.9609], ["H", "2i", 0.31, 0.4669, 0.0038], ["H", "2i", 0.3607, 0.8168, 0.9544], ["H", "2i", 0.4153, 0.8973, 0.1896], ["H", "2i", 0.4037, 0.8934, 0.6328], ["H", "2i", 0.5241, 0.4475, 0.2495], ["B", "2i", 0.0288, 0.2504, 0.3416], ["B", "2i", 0.0457, 0.2962, 0.1568], ["B", "2i", 0.0796, 0.0951, 0.2283], ["B", "2i", 0.215, 0.0845, 0.3698], ["B", "2i", 0.243, 0.1616, 0.0726], ["B", "2i", 0.2903, 0.3575, 0.0905], ["B", "2i", 0.3474, 0.0317, 0.2041], ["B", "2i", 0.4219, 0.349, 0.235], ["B", "2i", 0.4594, 0.1461, 0.304], ["B", "2i", 0.4783, 0.1962, 0.1206], ["Te", "2i", 0.0723, 0.6515, 0.2691], ["Te", "2i", 0.3028, 0.344, 0.5777]], "relaxed_in": "r²SCAN+rVV10", "starting_structure": "a calculated one from the Materials Project"}, "values": {"sites": {"C1": {"Vzz_1e21_V_per_m2": 2.15, "asymmetry": 0.1}, "C2": {"Vzz_1e21_V_per_m2": 2.11, "asymmetry": 0.05}, "H1": {"Vzz_1e21_V_per_m2": 2.0, "asymmetry": 0.02, "isotope": "2H", "quadrupole_coupling_size_MHz": 0.138, "highest_NQR_line_MHz": 0.105}, "H2": {"Vzz_1e21_V_per_m2": 2.05, "asymmetry": 0.03, "isotope": "2H", "quadrupole_coupling_size_MHz": 0.142, "highest_NQR_line_MHz": 0.108}, "H3": {"Vzz_1e21_V_per_m2": 2.02, "asymmetry": 0.01, "isotope": "2H", "quadrupole_coupling_size_MHz": 0.14, "highest_NQR_line_MHz": 0.105}, "H4": {"Vzz_1e21_V_per_m2": 2.05, "asymmetry": 0.03, "isotope": "2H", "quadrupole_coupling_size_MHz": 0.142, "highest_NQR_line_MHz": 0.107}, "H5": {"Vzz_1e21_V_per_m2": 2.03, "asymmetry": 0.0, "isotope": "2H", "quadrupole_coupling_size_MHz": 0.141, "highest_NQR_line_MHz": 0.106}, "H6": {"Vzz_1e21_V_per_m2": 2.04, "asymmetry": 0.04, "isotope": "2H", "quadrupole_coupling_size_MHz": 0.141, "highest_NQR_line_MHz": 0.107}, "H7": {"Vzz_1e21_V_per_m2": 2.03, "asymmetry": 0.0, "isotope": "2H", "quadrupole_coupling_size_MHz": 0.14, "highest_NQR_line_MHz": 0.105}, "H8": {"Vzz_1e21_V_per_m2": 2.05, "asymmetry": 0.01, "isotope": "2H", "quadrupole_coupling_size_MHz": 0.141, "highest_NQR_line_MHz": 0.106}, "H9": {"Vzz_1e21_V_per_m2": 2.03, "asymmetry": 0.04, "isotope": "2H", "quadrupole_coupling_size_MHz": 0.14, "highest_NQR_line_MHz": 0.107}, "H10": {"Vzz_1e21_V_per_m2": 2.05, "asymmetry": 0.01, "isotope": "2H", "quadrupole_coupling_size_MHz": 0.141, "highest_NQR_line_MHz": 0.106}, "B1": {"Vzz_1e21_V_per_m2": -1.92, "asymmetry": 0.16, "Vzz_axis": "at 14° to the line to its nearest atom, an H", "isotope": "11B", "quadrupole_coupling_size_MHz": 1.88, "highest_NQR_line_MHz": 0.944}, "B2": {"Vzz_1e21_V_per_m2": -1.7, "asymmetry": 0.56, "Vzz_axis": "at 12° to the line to its nearest atom, an H", "isotope": "11B", "quadrupole_coupling_size_MHz": 1.67, "highest_NQR_line_MHz": 0.875}, "B3": {"Vzz_1e21_V_per_m2": -1.18, "asymmetry": 0.06, "Vzz_axis": "towards a neighbouring H", "isotope": "11B", "quadrupole_coupling_size_MHz": 1.16, "highest_NQR_line_MHz": 0.579}, "B4": {"Vzz_1e21_V_per_m2": -1.68, "asymmetry": 0.54, "Vzz_axis": "at 12° to the line to its nearest atom, an H", "isotope": "11B", "quadrupole_coupling_size_MHz": 1.65, "highest_NQR_line_MHz": 0.865}, "B5": {"Vzz_1e21_V_per_m2": -1.34, "asymmetry": 0.14, "Vzz_axis": "towards a neighbouring H", "isotope": "11B", "quadrupole_coupling_size_MHz": 1.32, "highest_NQR_line_MHz": 0.66}, "B6": {"Vzz_1e21_V_per_m2": -1.64, "asymmetry": 0.6, "Vzz_axis": "at 12° to the line to its nearest atom, an H", "isotope": "11B", "quadrupole_coupling_size_MHz": 1.61, "highest_NQR_line_MHz": 0.853}, "B7": {"Vzz_1e21_V_per_m2": -1.27, "asymmetry": 0.15, "Vzz_axis": "towards a neighbouring H", "isotope": "11B", "quadrupole_coupling_size_MHz": 1.24, "highest_NQR_line_MHz": 0.625}, "B8": {"Vzz_1e21_V_per_m2": -1.79, "asymmetry": 0.2, "Vzz_axis": "at 16° to the line to its nearest atom, an H", "isotope": "11B", "quadrupole_coupling_size_MHz": 1.76, "highest_NQR_line_MHz": 0.883}, "B9": {"Vzz_1e21_V_per_m2": -1.67, "asymmetry": 0.6, "Vzz_axis": "towards a neighbouring H", "isotope": "11B", "quadrupole_coupling_size_MHz": 1.64, "highest_NQR_line_MHz": 0.866}, "B10": {"Vzz_1e21_V_per_m2": -1.31, "asymmetry": 0.03, "Vzz_axis": "towards a neighbouring H", "isotope": "11B", "quadrupole_coupling_size_MHz": 1.29, "highest_NQR_line_MHz": 0.644}, "Te1": {"Vzz_1e21_V_per_m2": -99.4, "asymmetry": 0.4}, "Te2": {"Vzz_1e21_V_per_m2": -98.0, "asymmetry": 0.41}}}, "ground_state": {"method": "r²SCAN+rVV10", "program": "dft", "energy_above_hull_meV_per_atom": 97, "magnetic_order": "none"}, "notes_on_the_results": {"notes": ["By Löwdin's projections, B1's p orbital along the axis of Vzz holds 0.99 electrons, and the two across it 0.64 each on average; B2's p orbital along the axis of Vzz holds 0.99 electrons, and the two across it 0.66 each on average; B8's p orbital along the axis of Vzz holds 0.98 electrons, and the two across it 0.65 each on average. These counts move charge from anions to cations, so they compare only between sites with like neighbours, and to about 0.03 electron. In our tests such counts followed large changes of a gradient, but not always those of about 10%."]}, "run_times": {"this_property": ["r²SCAN+rVV10 single point with electric field gradients (48 atoms, 84 k-points): 25 s on 16 vCPUs (AMD EPYC).", "r²SCAN+rVV10 single point (48 atoms, 84 k-points): 35 s on 16 vCPUs (AMD EPYC).", "Together these used 16 vCPU-minutes."]}}